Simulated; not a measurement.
{"formula": "VMo2Al", "space_group": "Ama2", "property": "orbital make-up of the electronic states", "method": {"name": "r²SCAN, with Löwdin's projections of the states", "program": "our DFT code", "known_error": "In our tests on 61 crystals, our DFT code and VASP agreed within 0.05 eV on a centre and 1 point on a share nine times in ten, but another choice of orbitals often changes a share by 10 to 60% of itself, and typically moves a centre by 0.1 eV, or by 0.3 for an early metal's d and 0.7 for a metal's p."}, "notes": ["Our DFT code projects the states on free atoms' orbitals, made orthogonal by Löwdin's method, and our own script averages over energy, so counts and shares are approximate.", "A shell's centre is the mean energy of the middle 80% of its filled states, over all its element's atoms, and its marks are the means around their 10% and 90% points. Its count includes its share of the bonds, so a formally empty shell has one too.", "Energies are from the Fermi level, and states are counted down to −17 eV. A shell may have gaps between its marks, so its centre is a mean and needn't be a level. Weight in a distant band can pull a mark far out, and the centre too.", "Densities of states are of both spins, and are converged to about 5%, except beside narrow peaks and in dips. Those at the Fermi level are averaged over about 0.1 eV, so beside a steep edge they take in its tail.", "The rest of the states lies in shells that aren't named, such as most elements' outer s, or in no orbital, as between the atoms. Most metals' empty p shells aren't projected on, so their neighbours' counts and shares take in part of that weight."], "values": {"filled_shells": {"V 3d": {"electrons_per_atom": 3.9, "centre_eV": -1.51, "lower_mark_eV": -3.5, "upper_mark_eV": -0.2}, "Mo 4d": {"electrons_per_atom": 5.4, "centre_eV": -2.22, "lower_mark_eV": -4.3, "upper_mark_eV": -0.5}, "Al 3p": {"electrons_per_atom": 2.3, "centre_eV": -2.75, "lower_mark_eV": -4.7, "upper_mark_eV": -0.7}}, "states_at_the_fermi_level_per_eV_per_atom": 0.59, "mean_states_per_eV_per_atom_in_ranges_from_the_fermi_level": {"−1.5 to 0 eV": 1.03, "−0.3 to 0 eV": 0.94, "0 to 0.3 eV": 0.35, "0 to 1.5 eV": 0.51}, "shares_at_the_fermi_level_percent": {"V 3d": 49, "Mo 4d": 35, "Al 3p": 7, "the rest": 8}, "states_at_the_fermi_level_per_eV_per_atom_of_its_element": {"V 3d": 1.16, "Mo 4d": 0.41, "Al 3p": 0.18}}, "structure": {"cell": {"a": 4.933, "b": 6.876, "c": 6.897}, "sites": [["V", "4b", 0.25, 0.1266, 0], ["Mo", "4a", 0, 0, 0.3796], ["Mo", "4b", 0.25, 0.3757, 0.252], ["Al", "4b", 0.25, 0.2557, 0.6271]], "relaxed_in": "r²SCAN", "starting_structure": "a calculated one from the Open Quantum Materials Database"}, "ground_state": {"method": "r²SCAN", "program": "our DFT code", "energy_above_hull_meV_per_atom": 5, "magnetic_order": "none"}, "notes_on_the_results": {"notes": ["Within 1.5 eV of the Fermi level the density of states, per eV and atom and averaged over about 0.1 eV, is highest (1.55) at −0.55 eV. It stays above half of that from −1.03 to −0.08 eV. Within 1.5 eV of the Fermi level it is lowest (0.30) at +0.25 eV."]}, "run_times": {"this_property": ["Our DFT code, r²SCAN single point with density of states (8 atoms, 7×7×7 k-mesh, 2,548-point k-mesh for the density of states): 35 s on 16 vCPUs (AMD EPYC)."]}}